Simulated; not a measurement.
{"material": "amorphous SiO₂/largely crystalline HfO₂ with an oxide layer of Nb, at 3.6×10¹⁴ cations/cm²", "family": "thinner and thicker dipole layers between amorphous silica and largely crystalline hafnia", "design": {"dopant": "Nb", "codopant": null, "share": 50, "cations": 4}, "added_cations_1e14_per_cm2": {"Nb": 3.63}, "method": "Learned potentials made this structure. NEP89 quenched the two films, and PET-MAD relaxed them, and then, with every mass set to 25 u, melted the middle of the stack at 5000 K, held it at 3200 K for 4.5 ps, cooled it to 1400 K in 9 ps and then to 100 K, and relaxed it. r²SCAN in our DFT code at 500 eV (PAW, Γ point, dipole correction) then relaxed it for up to 12 steps, towards 0.12 eV/Å. Atoms tagged 0 stayed where the potentials put them, and those tagged 2 moved as one body. The undoped stacks' and crystalline oxides' values were calculated beforehand in our DFT code, with the same PAW files. A threshold shift is the vacuum step of a blank, which is the same stack with a layer of HfO₂, less this stack's. The blank's layer has as many cations as this one. What HSE06 adds to the blank is taken from a blank with eight. No cell was tested for whether bonds still join the silica to the hafnia.", "check_against_measurements": {"summary": "At these doses this method failed its check, on La, Al and Y. With 4 cations their shifts from the blank were 0.165 V off (root mean square), where predicting no shift gives 0.166, and with 12 they were 0.37 V off, against 0.29. From the stack with no layer, which wasn't the check's zero, they were 0.05 and 0.20 V off. At both doses the three came out in the measured order, and differences between them were 0.04 and 0.31 V off, against 0.26 and 0.47 for predicting none. The measured values were interpolated or scaled from other doses. The other elements, and the gap, thickness and energy, are unchecked.", "properties": {}}, "limits": "There is no silicon channel, gate metal or fixed charge, and the layer was put at the interface by hand. The potentials have no explicit long-range electrostatics. PET-MAD's energies favour large dipoles more than r²SCAN's do, so it probably exaggerates differences between layers. The slab's free faces can set its gap. The melt's height is fixed by an assumed volume for each oxide, which the added thickness mostly repeats.", "zero_of_the_shifts": "The blank only adds HfO₂ to HfO₂, which should shift nothing, yet its vacuum step lies 0.21 ± 0.05 V from that of the stack with no layer, for an unknown cause. So the zero of these shifts is unsure by about that much, and those from the blank were mostly more negative than the measured ones.", "cells": 128, "threshold_shift_V": {"mean": -0.245, "standard_error": 0.067}, "added_thickness_angstrom": {"mean": 1.72, "standard_error": 0.026}, "slab_gap_r2SCAN_plus_HSE06_opening_eV": {"mean": 4.354, "standard_error": 0.04}, "energy_per_cation_from_crystalline_oxide_eV": {"mean": 0.014, "standard_error": 0.061}, "single_cells_shifts_V": [0.26, -0.31, 0.27, 0.97, -0.29, -0.05, -1.48, -0.59, -0.23, -1.8, -0.08, 0.35, -2.13, -0.78, -0.01, 0.15, -0.44, -0.21, 0.85, -1.67, -0.75, -0.17, -0.37, -1.26, -0.56, -0.73, 0.14, 1.31, -0.65, 0.95, 0.16, -2.54, -0.62, -0.59, -0.56, -0.1, -0.74, 0.27, -0.15, -0.55, -0.81, -0.25, 0.56, 0.63, 0.2, -0.02, -0.35, -1.16, -0.36, 0.64, -1.8, -2.3, 1.65, -0.07, -0.06, -1.58, -1.79, 0.38, -0.55, -0.33, -0.11, -0.54, -0.3, 0.03, -0.09, -0.89, -0.87, 0.34, 2.32, 0.54, 0.13, 0.41, 0.35, -0.03, -0.64, -0.08, 0.59, -0.22, -0.53, -1.35, -0.22, -0.08, 0.09, -0.26, -0.19, -0.2, -1.18, 1.07, -1.35, -0.09, 1.45, 0.03, -0.47, 0.87, -0.48, 0.62, -0.19, -0.81, -0.33, -0.84, -0.52, -1.16, -0.51, 0.4, -0.03, 0.11, -0.1, -0.72, -1.36, 0.07, -0.01, -0.61, -0.85, -0.35, -1.09, 0.42, -0.26, 0.37, 0.25, -1.05, -0.08, 0.08, 0.31, 0.05, -0.0, -0.0, 0.08, 0.72], "report": "Means over 128 cells, each ± its standard error. Learned potentials melted, quenched and relaxed them, and r²SCAN relaxed their middles further.\nThreshold shift from the blank: −0.25 ± 0.07 V. Single cells scatter by 0.76 V, with quartiles of −0.61, −0.19 and +0.14 V.\nThat is a dipole of −0.18 ± 0.05 D for each added cation, counted positive where the hafnia's side is positive.\nFrom the stack with no layer, the shift would be −0.03 ± 0.06 V. At this dose that zero came nearer the measurements, on the three elements that were compared.\nFormal ionic charges on the same atoms, with no electronic screening, would give −1.03 ± 0.30 V from the blank.\nIn 4 of the cells, HSE06 at fixed atoms moves the shift by −0.00 ± 0.01 V. That isn't included.\nNo measured shift was compared for Nb.\nNb: effective coordination number 4.6, with Nb–O bonds of 1.91 Å. Of its oxygens, 30% also bind Si and 66% Hf. Its depths have a standard deviation of 1.5 Å.\nAgainst the stack with no layer, Si–O–Si bridges change by −0.6 ± 0.2 a cell, and oxygens on just one Si by +1.3 ± 0.3. Against the blank, whose HfO₂ itself opens about two bridges, they change by +0.9 ± 0.2 and −1.8 ± 0.3.\nThickness added to the stack with no layer: +1.72 ± 0.03 Å. The melt was held 1.60 Å taller, by an assumed 44.1 Å³ for each added cation with its oxygen, so this thickness mostly repeats an input.\nGap of the whole slab: 4.35 ± 0.04 eV, against 5.13 in the blank. It is r²SCAN's mean of 3.23 eV, plus the 1.12 eV that HSE06 adds in 4 of the cells.\nIn r²SCAN the highest filled state lies 95% on O, with 45% in the two unmelted outer layers. In r²SCAN the lowest empty state lies 60% on Nb, 33% on O, 5% on Hf, with 2% in the two unmelted outer layers. A state's shares are as our DFT code divides it among the atoms, and another division would give other shares.\nEnergy to take in a cation from Nb₂O₅ (space group 15, relaxed in r²SCAN in VASP): +0.01 ± 0.06 eV. It includes what the fast quench leaves in the glass.\nThe blank's layer has as many cations as this one. What HSE06 adds to the blank is taken from a blank with eight. No cell was tested for whether bonds still join the silica to the hafnia.\nr²SCAN's root mean square force on the melted atoms was 0.16 eV/Å before it relaxed them. The largest force left in a cell has a median of 0.10 eV/Å, and is at most 1.52.", "run_times": ["melt and quench of 2 cells with the learned potential PET-MAD, 64 runs (158 atoms): 1,985 to 5,702 s each on 4 vCPUs (AMD EPYC, Intel Xeon).", "r²SCAN relaxation in our DFT code, 128 runs (158 atoms): 85 to 743 s each on 16 vCPUs (AMD EPYC, Intel Xeon).", "HSE06 single point in our DFT code, 4 runs (158 atoms): 402 to 542 s each on 16 vCPUs (AMD EPYC)."]}